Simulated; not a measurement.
{"material": "amorphous SiO₂/largely crystalline HfO₂ with an oxide layer of 50% Cs and 50% Nb", "family": "dipole layers between amorphous silica and largely crystalline hafnia", "design": {"dopant": "Cs", "codopant": "Nb", "share": 50}, "added_cations_1e14_per_cm2": {"Cs": 3.63, "Nb": 3.63}, "method": "Learned potentials made this structure. NEP89 quenched the two films, and PET-MAD relaxed them, and then, with every mass set to 25 u, melted the middle of the stack at 5000 K, held it at 3200 K for 4.5 ps, cooled it to 1400 K in 9 ps and then to 100 K, and relaxed it. r²SCAN at 500 eV (PAW, Γ point, dipole correction) then relaxed it for up to 12 steps, towards 0.12 eV/Å. Atoms tagged 0 stayed where the potentials put them, and those tagged 2 moved as one body. The undoped stacks' and crystalline oxides' values were calculated beforehand in the DFT code, with the same PAW files. A threshold shift is the vacuum step of a blank, which is the same stack with a layer of HfO₂, less this stack's.", "check_against_measurements": "This method missed its check: for six elements, differences between mean shifts were 0.32 V off, where 0.25 was allowed and predicting no change gives 0.44. That supports a large change's direction, and not its size. The other quantities are unchecked. No measured shift was compared for Cs. No measured shift was compared for Nb.", "limits": "There is no silicon channel, gate metal or fixed charge, and the layer was put at the interface by hand. The potentials have no explicit long-range electrostatics. PET-MAD's energies favour large dipoles more than r²SCAN's do, so it probably exaggerates differences between layers. The slab's free faces can set its gap. The melt's height is fixed by an assumed volume for each oxide, which the added thickness mostly repeats.", "note": "This is one small glass. Its step scatters from glass to glass by 0.6 to 1.2 V, depending on the layer, so only the mean of many is a prediction. A state's shares are as the DFT code divides it among the atoms, and another division would give other shares.", "zero_of_the_shifts": "The blank only adds HfO₂ to HfO₂, which should shift nothing, yet its vacuum step lies 0.26 ± 0.05 V from that of the stack with no layer, for an unknown cause. So the zero of these shifts is unsure by about that much, and those from the blank were mostly more negative than the measured ones.", "threshold_shift_of_all_cells_V": {"mean": -1.12, "standard_error": 0.103, "cells": 126, "mean_from_the_stack_with_no_layer": -0.86}, "r2SCAN": {"vacuum_step_hafnia_less_silica_eV": 1.03, "slab_gap_eV": 3.124, "highest_filled_state_shares": {"O": 0.95, "Si": 0.0, "Hf": 0.05, "Nb": 0.0, "Cs": 0.0}, "lowest_empty_state_shares": {"O": 0.29, "Si": 0.02, "Hf": 0.01, "Nb": 0.68, "Cs": 0.0}, "threshold_shift_V": -2.447, "largest_force_left_eV_per_angstrom": 0.419, "dopants": {"Cs": {"effective_coordination_number": 6.93, "oxygen_bond_angstrom": 3.195, "share_of_its_oxygens_on_Si": 0.62, "share_of_its_oxygens_on_Hf": 0.23}, "Nb": {"effective_coordination_number": 4.51, "oxygen_bond_angstrom": 1.925, "share_of_its_oxygens_on_Si": 0.33, "share_of_its_oxygens_on_Hf": 0.39}}, "Si_O_Si_bridges": 45, "oxygens_on_one_Si": 6, "O_O_bonds": 0}, "structure_from_the_learned_potentials": {"cell_angstrom": [10.5, 10.5, 30.0], "elements": "O O O O O O Si O O O O O Si Si O O Si O O Si O O Si Si O O O Si O Si Si O O O O O Si O O O Si O O Si Si Si O Si Si Si Si Si O O Si Si O O O O O Si O O Si O O O O O O O Hf O Hf Hf O Hf Hf Hf O Hf O O O O O O O Hf Hf O Hf Hf O O O O Hf O O O Hf O O O O Hf O O O O O Hf O O O Hf Hf Hf O Hf O O O Hf Hf O O O O O O O O O O Hf Hf O O O Hf O Nb O Cs Cs O O O O O Cs O Nb O O O O Nb Cs O Nb", "tags": "11011101000011110100001111110101011001101010001011111001111110011000000121112121222212212121211121221121211211122111211112222122112212222121112211111111111111111111", "positions_angstrom": [[6.455, 1.687, 11.602], [3.626, 1.979, 19.118], [5.738, 10.232, 6.182], [4.442, 6.264, 11.196], [9.556, 2.415, 13.779], [3.717, 1.803, 12.207], [6.43, 6.566, 7.411], [8.927, 7.175, 10.516], [1.25, 0.537, 7.295], [0.655, 1.933, 5.175], [3.642, 8.702, 6.621], [6.142, 5.999, 8.932], [8.606, 6.493, 13.957], [5.184, 6.936, 9.91], [10.075, 1.347, 8.972], [2.829, 10.117, 13.194], [0.728, 7.141, 7.812], [2.228, 1.986, 9.312], [9.621, 7.134, 5.265], [8.644, 1.46, 8.15], [10.139, 5.967, 7.569], [3.02, 0.403, 5.502], [5.369, 5.349, 12.218], [10.255, 0.024, 11.675], [1.546, 8.53, 14.583], [7.959, 7.564, 12.877], [10.452, 9.406, 10.502], [8.563, 3.59, 13.285], [0.461, 9.756, 5.07], [7.537, 7.132, 11.367], [0.999, 1.764, 8.332], [4.971, 3.887, 11.741], [2.16, 6.698, 7.159], [0.857, 7.214, 9.448], [0.987, 0.615, 14.974], [4.944, 6.432, 6.696], [1.363, 0.512, 5.679], [4.704, 2.119, 9.799], [0.564, 7.413, 12.142], [7.773, 0.113, 7.924], [3.576, 1.058, 9.386], [8.379, 9.39, 5.753], [8.869, 0.768, 11.38], [7.14, 9.61, 6.81], [4.124, 10.233, 6.56], [3.674, 7.267, 7.331], [3.379, 10.318, 15.728], [10.28, 2.947, 6.16], [10.44, 7.801, 10.652], [0.31, 8.249, 13.572], [2.678, 0.564, 11.936], [5.006, 2.364, 11.359], [8.515, 3.351, 11.634], [0.056, 8.493, 7.216], [9.87, 8.713, 5.763], [2.184, 10.051, 14.718], [1.101, 0.976, 11.732], [10.196, 9.65, 13.039], [6.883, 5.666, 11.688], [9.857, 7.35, 14.531], [7.798, 2.232, 9.33], [9.252, 5.818, 6.213], [8.962, 2.128, 6.698], [6.325, 7.94, 10.599], [7.933, 2.018, 10.946], [9.746, 4.379, 5.569], [3.961, 7.389, 8.926], [6.796, 8.162, 7.474], [7.65, 5.815, 6.618], [4.055, 0.388, 8.053], [0.745, 3.134, 7.475], [3.247, 10.445, 10.53], [5.299, 6.791, 23.4], [6.934, 4.642, 19.237], [5.251, 0.501, 19.526], [8.838, 5.837, 19.53], [5.298, 2.907, 24.873], [7.078, 8.503, 20.785], [3.549, 4.203, 24.503], [1.683, 0.579, 19.544], [1.799, 2.907, 24.876], [7.05, 9.454, 24.501], [0.049, 0.424, 23.115], [7.049, 2.953, 22.919], [1.749, 9.565, 21.023], [5.302, 8.159, 24.871], [5.299, 0.099, 24.925], [3.498, 7.147, 19.287], [3.547, 2.952, 22.918], [1.825, 5.831, 19.753], [3.549, 9.453, 24.501], [8.812, 9.61, 21.023], [7.047, 4.203, 24.503], [0.092, 3.285, 20.848], [5.29, 9.535, 21.007], [1.874, 4.369, 21.176], [3.549, 0.425, 23.111], [7.076, 10.052, 19.3], [8.797, 6.789, 23.401], [0.052, 8.204, 22.915], [0.015, 9.902, 19.2], [8.729, 1.82, 21.28], [0.049, 9.451, 24.502], [1.888, 1.826, 21.221], [3.55, 5.676, 23.114], [0.21, 4.65, 19.315], [5.378, 1.83, 21.128], [1.799, 6.789, 23.399], [0.034, 1.928, 19.443], [8.806, 4.381, 20.978], [7.457, 2.209, 19.095], [8.8, 8.158, 24.872], [8.799, 0.1, 24.93], [7.055, 3.28, 20.809], [8.961, 1.222, 17.369], [7.077, 7.164, 19.26], [0.05, 2.951, 22.921], [8.874, 0.631, 19.545], [0.012, 8.491, 20.765], [3.566, 3.232, 20.745], [8.551, 0.165, 14.979], [5.3, 1.54, 23.401], [3.55, 8.202, 22.916], [1.799, 5.349, 24.926], [5.299, 5.349, 24.928], [5.259, 5.837, 19.558], [1.799, 1.539, 23.403], [8.8, 2.908, 24.876], [1.757, 1.073, 17.553], [5.26, 4.377, 21.039], [8.795, 5.349, 24.929], [7.048, 5.675, 23.113], [0.065, 7.107, 19.279], [7.053, 8.204, 22.916], [1.799, 8.158, 24.87], [7.052, 0.427, 23.113], [1.8, 0.098, 24.928], [3.515, 8.504, 20.776], [0.048, 4.203, 24.505], [1.792, 7.071, 21.306], [5.298, 7.022, 21.222], [8.794, 7.082, 21.257], [8.801, 1.54, 23.404], [0.047, 5.675, 23.115], [9.75, 1.317, 15.519], [3.5, 9.971, 19.29], [1.252, 4.319, 11.409], [5.897, 0.937, 14.473], [5.345, 5.757, 16.792], [5.045, 5.53, 13.786], [6.629, 3.401, 16.453], [5.265, 0.725, 17.491], [7.1, 3.703, 13.92], [1.391, 4.922, 16.171], [3.697, 2.834, 16.0], [6.085, 4.959, 15.399], [8.785, 5.032, 17.628], [3.496, 4.68, 19.226], [7.522, 6.201, 15.114], [9.247, 5.115, 13.376], [8.169, 3.28, 17.493], [7.234, 8.7, 16.749], [9.448, 3.207, 16.087], [3.532, 1.388, 17.036]]}, "structure_after_r2SCAN": {"cell_angstrom": [10.5, 10.5, 30.0], "elements": "O O O O O O Si O O O O O Si Si O O Si O O Si O O Si Si O O O Si O Si Si O O O O O Si O O O Si O O Si Si Si O Si Si Si Si Si O O Si Si O O O O O Si O O Si O O O O O O O Hf O Hf Hf O Hf Hf Hf O Hf O O O O O O O Hf Hf O Hf Hf O O O O Hf O O O Hf O O O O Hf O O O O O Hf O O O Hf Hf Hf O Hf O O O Hf Hf O O O O O O O O O O Hf Hf O O O Hf O Nb O Cs Cs O O O O O Cs O Nb O O O O Nb Cs O Nb", "tags": "11011101000011110100001111110101011001101010001011111001111110011000000121112121222212212121211121221121211211122111211112222122112212222121112211111111111111111111", "positions_angstrom": [[6.502, 1.736, 11.528], [4.747, 2.483, 18.966], [5.738, 10.232, 6.182], [4.5, 6.375, 11.215], [9.753, 2.565, 13.653], [3.772, 1.982, 12.142], [6.43, 6.566, 7.411], [9.007, 7.329, 10.583], [1.25, 0.537, 7.295], [0.655, 1.933, 5.175], [3.642, 8.702, 6.621], [6.142, 5.999, 8.932], [8.615, 6.589, 13.992], [5.226, 6.989, 9.908], [10.078, 1.326, 8.95], [2.95, 10.316, 13.251], [0.728, 7.141, 7.812], [2.239, 1.986, 9.291], [9.621, 7.134, 5.265], [8.644, 1.46, 8.15], [10.139, 5.967, 7.569], [3.02, 0.403, 5.502], [5.45, 5.396, 12.156], [10.321, 0.157, 11.717], [1.598, 8.846, 14.681], [7.95, 7.702, 12.912], [10.562, 9.534, 10.551], [8.645, 3.702, 13.265], [0.461, 9.756, 5.07], [7.592, 7.248, 11.394], [0.999, 1.764, 8.332], [5.141, 4.003, 11.438], [2.16, 6.698, 7.159], [0.865, 7.293, 9.448], [1.247, 0.961, 15.072], [4.944, 6.432, 6.696], [1.363, 0.512, 5.679], [4.747, 2.126, 9.721], [0.681, 7.619, 12.21], [7.773, 0.113, 7.924], [3.594, 1.078, 9.386], [8.379, 9.39, 5.753], [8.922, 0.866, 11.371], [7.14, 9.61, 6.81], [4.124, 10.233, 6.56], [3.674, 7.267, 7.331], [3.693, 10.645, 15.704], [10.28, 2.947, 6.16], [10.531, 7.926, 10.709], [0.379, 8.449, 13.666], [2.75, 0.708, 11.966], [5.079, 2.453, 11.262], [8.542, 3.454, 11.599], [0.056, 8.493, 7.216], [9.87, 8.713, 5.763], [2.383, 10.332, 14.817], [1.172, 1.104, 11.762], [10.212, 9.83, 13.106], [6.963, 5.775, 11.668], [9.886, 7.495, 14.527], [7.835, 2.288, 9.3], [9.252, 5.818, 6.213], [8.962, 2.128, 6.698], [6.386, 8.011, 10.543], [7.987, 2.118, 10.926], [9.746, 4.379, 5.569], [3.961, 7.389, 8.926], [6.796, 8.162, 7.474], [7.65, 5.815, 6.618], [4.055, 0.388, 8.053], [0.745, 3.134, 7.475], [3.302, 10.516, 10.582], [6.221, 7.27, 23.416], [7.728, 4.947, 19.184], [6.224, 0.964, 19.465], [9.82, 6.276, 19.504], [6.22, 3.386, 24.889], [7.995, 8.924, 20.783], [4.47, 4.682, 24.519], [2.538, 1.005, 19.572], [2.721, 3.387, 24.891], [7.972, 9.933, 24.516], [0.971, 0.903, 23.13], [7.97, 3.432, 22.934], [2.633, 10.034, 21.05], [6.223, 8.638, 24.887], [6.22, 0.579, 24.941], [4.494, 7.608, 19.352], [4.469, 3.432, 22.934], [2.792, 6.282, 19.796], [4.471, 9.933, 24.516], [9.706, 10.069, 21.042], [7.968, 4.682, 24.519], [1.021, 3.749, 20.854], [6.228, 10.029, 20.954], [2.81, 4.821, 21.198], [4.471, 0.904, 23.127], [8.004, 10.377, 19.215], [9.719, 7.269, 23.417], [0.974, 8.683, 22.93], [0.897, 10.342, 19.201], [9.589, 2.272, 21.27], [0.971, 9.93, 24.518], [2.847, 2.289, 21.174], [4.472, 6.155, 23.13], [1.191, 5.099, 19.317], [6.241, 2.266, 21.157], [2.72, 7.268, 23.414], [0.904, 2.356, 19.488], [9.706, 4.808, 20.893], [8.074, 2.48, 19.163], [9.721, 8.638, 24.888], [9.72, 0.579, 24.946], [7.93, 3.68, 20.843], [9.744, 1.866, 17.451], [7.986, 7.491, 19.302], [0.972, 3.43, 22.937], [9.728, 1.054, 19.565], [0.911, 8.933, 20.79], [4.511, 3.639, 20.744], [8.755, 0.474, 15.302], [6.222, 2.019, 23.416], [4.472, 8.682, 22.932], [2.72, 5.828, 24.942], [6.22, 5.828, 24.943], [6.176, 6.252, 19.716], [2.721, 2.019, 23.418], [9.722, 3.388, 24.892], [2.674, 1.696, 17.617], [6.187, 4.834, 21.163], [9.717, 5.828, 24.945], [7.969, 6.155, 23.129], [0.989, 7.544, 19.298], [7.974, 8.683, 22.931], [2.72, 8.637, 24.886], [7.973, 0.907, 23.129], [2.722, 0.578, 24.944], [4.436, 9.012, 20.804], [0.97, 4.682, 24.521], [2.715, 7.553, 21.312], [6.247, 7.527, 21.28], [9.726, 7.534, 21.25], [9.723, 2.02, 23.42], [0.968, 6.155, 23.131], [9.97, 1.696, 15.497], [4.376, 10.478, 19.314], [1.437, 4.44, 11.887], [6.257, 0.435, 14.091], [5.249, 5.929, 16.489], [5.051, 5.424, 13.686], [7.045, 3.837, 16.745], [6.001, 0.86, 17.343], [7.201, 3.627, 13.927], [1.876, 4.719, 16.438], [4.665, 3.167, 15.798], [6.005, 4.806, 15.397], [9.671, 5.321, 17.686], [4.45, 5.121, 19.297], [7.509, 6.185, 15.058], [9.268, 5.256, 13.301], [8.684, 3.727, 17.567], [7.216, 8.664, 16.77], [9.513, 3.603, 15.836], [4.394, 1.728, 16.964]]}, "run_times": ["melt and quench of 2 cells with the learned potential PET-MAD, 64 runs (164 atoms): 2,175 to 7,073 s each on 4 vCPUs (AMD EPYC, Intel Xeon).", "r²SCAN relaxation, 127 runs (164 atoms): 113 to 1,420 s each on 16 vCPUs (AMD EPYC, Intel Xeon).", "HSE06 single point, 4 runs (164 atoms): 481 to 994 s each on 16 vCPUs (AMD EPYC, Intel Xeon)."]}